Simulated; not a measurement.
{"property": "capture of carriers at a defect's level", "host": "zinc-blende GaAs", "formula": "GaAs", "space_group": "F-43m", "defect": "As on a site of Ga next to As on a site of Ga", "symbol": "As_Ga–As_Ga", "level": "(+3/+2)", "series": ["Capture at the levels of As_Ga–As_Ga in zinc-blende GaAs", "Capture at the (+3/+2) level of As_Ga in zinc-blende GaAs, alone and with a neighbouring defect"], "method": "Every value is calculated by DFT, and not measured, in our plane-wave PAW DFT code. Each is under its method's name: the screened hybrid HSE06; DD-r²SCAN, which is r²SCAN with a share of 1/ε∞ = 0.086 of unscreened exact exchange; the middle-range hybrid HISS; or plain r²SCAN, whose gap is too narrow. The cell has 216 sites, on r²SCAN's lattice, with one mean-value k-point and smooth cutoffs centred on 300 eV (HSE06 and HISS) and 360 eV (DD-r²SCAN and r²SCAN). The defect's runs and the band edges take large frozen cores for As. Each charge's start came from a search of many sites, shapes and spins in r²SCAN and HSE06, on an earlier build. HSE06 relaxed those starts. To find two states that a downhill path joins, one charge's structure is then given the other charge and relaxed. Each method relaxed both states at those spins, and followed each along the line through the minima, with closed shells kept unpolarised. Lower electronic states were searched for at both minima's structures, and not at the other points. The points take a looser SCF tolerance than the default, which moved a test's energy by under 0.2 meV. Where the carrier leaves its orbital on the defect, the difference of the two curves is extended as a straight line. Levels have Kumagai and Oba's correction (Phys. Rev. B 89, 195205), and count from that method's own band edges. The ions beyond the cell are added, as a second vibration that a point charge displaces, to the relaxation energies, Huang–Rhys factors, light, barriers and cross-sections. Cross-sections follow Alkauskas, Yan and Van de Walle (Phys. Rev. B 90, 075202), on each method's anharmonic curves. All take HSE06's electron–phonon coupling with the bands within 26 meV of the edge, uncorrected for the cell's charge, and a point charge's Sommerfeld factor at HSE06's harmonic mean mass. That analysis is by our own code. There is no spin–orbit coupling, dispersion term, vibrational entropy or narrowing of the gap by vibrations.", "lab_check": {"result": "This kind missed most of the marks that were set before it was compared with measurements. Only its levels passed. The figures are HSE06's, mostly for Si, Ge and GaN, and no gate oxide or silicon nitride was checked.", "levels": "Passed in HSE06 and DD-r²SCAN, and missed in the other two. 55 of 57 were found, and missed by 0.13 eV on average (10% of the gap), and by up to 0.67. DD-r²SCAN's missed by 0.13, HISS's by 0.18 and r²SCAN's by 0.28. Differences within a host missed by 0.14 eV, which is 90% of their mean size, though those over 0.2 eV had the right sign in 93% of pairs. The only three in oxides (Ga₂O₃ and ZnO) were all about 0.4 eV too shallow (34 to 71% of their depth). HSE06's gaps of GaN and AlN are 8% too narrow, and the other hybrids' 5 to 16% too wide. Oxides' gaps may be further off.", "relaxation_energies": "Missed. 20 were too large by 0.17 eV on average (53% of the measured mean), as an offset and not a factor, and the other hybrids' were larger still. In GaN about 0.07 eV of that comes from how the measured ones are defined. Changes within a host were good to 28%, and those over 0.1 eV had the right sign in 96% of pairs. Ten phonon energies were 37% too low, largely as they leave out the ions beyond the cell.", "light": "Missed. All 16 energies were too low, by 0.45 eV on average (17%; DD-r²SCAN's missed by 12% and HISS's by 11%) and by up to 1.3 in ZnO, though changes over 0.2 eV within a host all had the right sign. Ten widths in GaN were within 11% on average, but their order was unreliable.", "cross_sections": "Missed badly. 30 of 44 got a value. The 16 that release under three times their relaxation energy were off by a median factor of 10, and by up to 10⁵. The other 14 were off by a median factor of about 6,000, and by up to 10¹⁰ or more, nearly all too low, as were all 7 at attractive centres.", "barriers": "Missed. The cross-sections' own had a value for only 11, which missed by 0.02 eV on average, or as much as their size. Of the 16 classical barriers on the curves, 8 were under 0.1 eV, and the rest were 0.12 to 2.3 eV. So a high barrier or a small cross-section here doesn't show that the real capture is slow."}, "known_error": "A random sample, of 69 levels of 25 defects, was repeated in HSE06 in a cell about twice as large, at one k-point. In gaps over 2 eV the levels moved by 0.3% of the gap on average, the relaxation energies by 1.5% of their mean and the barriers by 5% of theirs. In narrower gaps those were 1.3%, 7% and 27%, the last mostly in a few cases. Cross-sections typically moved under twofold, but at worst by over 10⁵ (in Ge). By the later, fuller set of those repeats, about one in nine distances between the minima, and one in seven Huang–Rhys factors, moved by 10% or more. Searching 26 crossings in all coordinates changed their barriers by about 20% of their mean, and lowered 5 by over 0.1 eV. In a small cell, VASP's HSE06 repeated 172 sums of the two relaxation energies to 0.3% of their mean in the wider gaps, and to 0.5% in the narrower. In one more it ended in another electronic state, and was 55% higher. A barrier that rests on an extended curve is rough. Searching 61 defects again, with three times the random moves, found a lower state at 7 of their 183 stable charges (4%).", "definitions": "Q is the mass-weighted distance along the straight line from the higher charge's minimum (x = 0) to the lower's (x = 1). A charge's relaxation energy is its energy at the other's structure above its own minimum. Its phonon energy is from the cell's curvature along Q about that minimum, and its Huang–Rhys factor counts the phonons in its relaxation. A barrier on the curves is the least classical energy at which the two states meet, with the carrier at its band's edge. Tunnelling or a crossing off the line can make a real activation energy far lower, and a repulsive centre's field adds to it. Marcus's is (released − λ)²/4λ, for the mean relaxation energy λ, where the two are within twofold. A capture is inverted if it releases more than the final charge's relaxation energy. Light's energies are vertical ones, between the level and that band's edge. They're given where they lie in the gap and both charges keep the carrier on the defect, and don't show that it glows. A width is at half height, for a Gaussian. It takes one vibration along the line for all those in the cell, and so is narrower than they would give wherever soft and stiff ones both take part. A cross-section is for direct capture by many phonons alone, into one final structure, and is the coefficient over √(3kT/m), with the density-of-states mass. It leaves out capture through excited or hydrogen-like states, other vibrations, Auger capture and light, so a real one can be far larger. The carrier is taken to be in its band, though many oxides trap holes by themselves. A host's atom between the sites, with an empty site beside it, has sometimes just swung aside by about 1 Å, with its bonds whole. A small v is a vacancy.", "notes_with_values_in_HSE06_unless_they_name_another_method": ["Some of these results are doubtful; see the notes after them."], "band_gap_eV": {"HSE06": 1.35, "DD-r²SCAN": 1.35, "HISS": 1.72, "r²SCAN": 0.96}, "level_above_valence_band_eV": {"HSE06": 0.0, "DD-r²SCAN": 0.02, "HISS": 0.19, "r²SCAN": -0.18}, "distance_between_the_minima_u½Å": {"HSE06": 4.53, "DD-r²SCAN": 4.24, "HISS": 4.21, "r²SCAN": 4.25}, "longest_move_of_an_atom_Å": {"HSE06": 0.2, "DD-r²SCAN": 0.18, "HISS": 0.18, "r²SCAN": 0.18}, "part_of_each_relaxation_energy_from_ions_beyond_the_cell_eV": 0.01, "states": [{"charge": 3, "net_spin_μB": 1, "structure_in_HSE06": "One As lies on a 4-fold site of Ga, with 4 As at 2.47 to 2.52 Å. One As lies on a 4-fold site of Ga, with 4 As at 2.47 to 2.52 Å. Those two atoms are 4.27 Å apart.", "relaxation_energy_eV": {"HSE06": 0.3, "DD-r²SCAN": 0.27, "HISS": 0.31, "r²SCAN": 0.25}, "phonon_energy_meV": {"HSE06": 10, "DD-r²SCAN": 11, "HISS": 11, "r²SCAN": 10}, "Huang_Rhys_factor": {"HSE06": 28.0, "DD-r²SCAN": 25.0, "HISS": 26.0, "r²SCAN": 23.0}}, {"charge": 2, "net_spin_μB": 0, "structure_in_HSE06": "One As lies on a 4-fold site of Ga, with 4 As at 2.44 to 2.51 Å. One As lies on a 4-fold site of Ga, with 4 As at 2.44 to 2.51 Å. Those two atoms are 4.55 Å apart.", "relaxation_energy_eV": {"HSE06": 0.23, "DD-r²SCAN": 0.2, "HISS": 0.24, "r²SCAN": 0.18}, "phonon_energy_meV": {"HSE06": 10, "DD-r²SCAN": 10, "HISS": 11, "r²SCAN": 10}, "Huang_Rhys_factor": {"HSE06": 22.0, "DD-r²SCAN": 19.0, "HISS": 21.0, "r²SCAN": 18.0}}], "electron_capture": {"reaction": "As_Ga–As_Ga(+3) + e⁻ → As_Ga–As_Ga(+2)", "centre": "attractive", "energy_released_eV": {"HSE06": 1.35, "DD-r²SCAN": 1.33, "HISS": 1.53, "r²SCAN": 1.13}, "barrier_rests_on_an_extended_curve_in": "DD-r²SCAN", "barrier_on_the_curves_eV": {"HSE06": "not found, as too few points count", "DD-r²SCAN": "1.9 to over 2.5, by where the extension begins", "HISS": "not found, as too few points count", "r²SCAN": "not found, as too few points count"}, "Marcus's_barrier_eV": {"HSE06": 1.1, "DD-r²SCAN": 1.26, "HISS": 1.42, "r²SCAN": 0.99}, "emitted_light_eV": {"HSE06": 1.12, "DD-r²SCAN": 1.13, "HISS": 1.28, "r²SCAN": 0.95}, "its_width_at_0_K_eV": {"HSE06": 0.11, "DD-r²SCAN": 0.1, "HISS": 0.11, "r²SCAN": 0.09}, "no_cross_section": "The curves give none."}, "hole_capture": {"reaction": "As_Ga–As_Ga(+2) + h⁺ → As_Ga–As_Ga(+3)", "centre": "repulsive", "energy_released_eV": {"HSE06": 0.0, "DD-r²SCAN": 0.02, "HISS": 0.19, "r²SCAN": -0.18}, "barrier_on_the_curves_eV": {"HSE06": 0.07, "DD-r²SCAN": 0.05, "HISS": 0.01, "r²SCAN": 0.18}, "Marcus's_barrier_eV": {"HSE06": 0.07, "DD-r²SCAN": 0.05, "HISS": 0.01, "r²SCAN": 0.18}, "absorbed_light_that_frees_the_carrier_eV": {"HSE06": 0.23, "DD-r²SCAN": 0.22, "HISS": 0.43}, "doubts_on_the_cross_section": "With the coupling at As_Ga–As_Ga(+2) instead, HSE06 gives 1.3e-17 cm².", "direct_multiphonon_cross_section_at_300_K_cm²": {"HSE06": 1e-20, "DD-r²SCAN": 2e-20, "HISS": 2e-19}, "its_range_among_the_hybrids_in_decades": 1.3, "in_HSE06": {"coupling_eV_per_u½Å": 0.0004, "coupling_taken_at": "As_Ga–As_Ga(+3)", "Sommerfeld_factor_at_300_K": 0.019, "coefficient_at_300_K_cm³_per_s": 1.6e-13, "cross_section_cm²": {"150 K": 4e-22, "450 K": 3.2e-20}, "its_activation_energy_near_300_K_eV": 0.09}}, "agreement_between_methods": {"the_level_lies": {"in the gap's lower half": "HSE06, DD-r²SCAN and HISS", "outside the gap": "r²SCAN"}, "the_electron's_capture_is": {"inverted": "HSE06, DD-r²SCAN, HISS and r²SCAN"}, "the_hole's_capture_is": {"not inverted": "HSE06, DD-r²SCAN, HISS and r²SCAN"}, "range_of_λ_among_the_hybrids_as_percent_of_its_mean": 15}, "atoms_in_HSE06": {"orbital_that_takes_the_carrier": "By Löwdin's projections at x = 0.5 and one k-point, which can make like atoms differ, it has 22% on As9 (mostly p), 12% on As1 (mostly p), 12% on As2 (mostly p), 10% on As8 (mostly p) and 10% on As7 (mostly p), and 9% on the half of the atoms that is furthest from the defect.", "bonds_and_near_distances_that_change_most_Å_from_+3_to_+2": ["As7–Ga1 2.473 → 2.431", "Ga2–As8 2.472 → 2.431", "As8–As1 2.479 → 2.445", "As7–As2 2.479 → 2.445", "As9–Ga4 2.538 → 2.516", "Ga3–As10 2.462 → 2.482"], "columns": "atom | place at x = 0, in Å from the defect's middle | move to x = 1, in Å | moments at x = 0 and 1, in μB | Bader charges likewise", "nearest_atoms": ["As1 | -1.51 0.00 1.51 | -0.10 -0.09 0.10 | 0.10 0.00 | 0.08 0.08", "As2 | 1.51 0.00 -1.51 | 0.10 -0.09 -0.10 | 0.10 0.00 | 0.08 0.08", "As3 | 2.87 1.44 -0.03 | 0.00 -0.03 -0.05 | 0.02 0.00 | -0.52 -0.55", "As4 | -0.03 1.44 2.87 | -0.05 -0.03 0.00 | 0.02 0.00 | -0.52 -0.55", "As5 | 0.03 1.44 -2.87 | 0.06 -0.03 0.00 | 0.02 0.00 | -0.53 -0.55", "As6 | -2.87 1.44 0.03 | 0.00 -0.03 0.06 | 0.02 0.00 | -0.53 -0.55", "As7 | 2.95 -1.41 -2.95 | 0.11 0.00 -0.11 | 0.11 0.00 | -0.54 -0.58", "As8 | -2.95 -1.41 2.95 | -0.11 0.00 0.11 | 0.11 0.00 | -0.54 -0.58", "As9 | 0.00 -1.34 0.00 | -0.01 0.20 0.00 | 0.20 0.00 | -0.32 -0.36", "Ga1 | 4.34 0.09 -4.34 | 0.06 0.01 -0.06 | 0.02 0.00 | 0.81 0.81", "Ga2 | -4.34 0.09 4.34 | -0.06 0.01 0.06 | 0.02 0.00 | 0.81 0.81", "Ga3 | 1.37 2.85 1.37 | -0.02 -0.07 -0.02 | 0.00 0.00 | 0.81 0.81", "Ga4 | -1.45 -2.83 -1.46 | 0.08 0.08 0.08 | 0.02 0.00 | 0.80 0.80", "As10 | 2.81 4.23 2.81 | -0.02 -0.03 -0.02 | 0.01 0.00 | -0.80 -0.80"]}, "curves_in_HSE06": {"columns": "x | Q in u½Å | the cell's energy in eV above its own minimum, of As_Ga–As_Ga(+3) | of As_Ga–As_Ga(+2). Brackets mark a point that the curve leaves out, as one charge's electrons are changing their state there or before it, and a dash one that wasn't obtained.", "points": ["-3.47 | -15.71 | 2.588 | –", "-3.07 | -13.88 | 1.955 | –", "-1.53 | -6.93 | 0.472 | (1.047)", "-0.71 | -3.22 | 0.131 | 0.564", "0.00 | 0.00 | 0.000 | 0.215", "0.25 | 1.13 | 0.017 | 0.126", "0.50 | 2.26 | 0.070 | 0.059", "0.75 | 3.39 | 0.159 | 0.015", "1.00 | 4.53 | 0.286 | 0.000", "1.76 | 7.99 | (0.672) | 0.165", "2.44 | 11.03 | – | 0.622", "3.11 | 14.08 | – | 1.409", "3.82 | 17.29 | – | 2.597"]}, "host_crystal": {"primitive_cell_Å": ["2.8340 -2.8341 0.0000", "-2.8340 0.0000 -2.8340", "2.8340 2.8341 0.0000"], "supercell_matrix": [[3, 6, 3], [3, 0, 3], [3, 0, -3]], "nearest_image_Å": 17, "means_over_directions_in_r²SCAN": {"optical_permittivity": 11.67, "static_permittivity": 13.6, "mean_longitudinal_optical_phonon_meV": 36}, "masses_of_one_band_and_valley_in_HSE06": {"electron": {"density_of_states": 0.061, "harmonic_mean": 0.061}, "hole": {"density_of_states": 0.58, "harmonic_mean": 0.13}}}, "notes_on_the_results": {"notes_with_values_in_HSE06_unless_they_name_another_method": ["In the search for starts this pair at +3 lay above its separated parts at every Fermi level, so there it isn't bound, and would last only while they can't move.", "In r²SCAN the level lies outside the gap, so one of the two charges would give up its carrier to a band.", "In this host bonds that should be equal can come out slightly unequal. "]}, "run_times": ["HSE06 relaxation and search for lower electronic states in our DFT code, 3 runs (216 atoms): 24 to 35 s each on one H100.", "HSE06 in our DFT code: both charges' relaxations, the points of both curves, and the searches for lower electronic states (216 atoms): 200 s on one H100.", "HSE06 relaxation of the perfect supercell, and band edges in the primitive cell, in our DFT code (216 atoms): 13 s on one H200.", "HSE06 electron–phonon couplings with the band edges in our DFT code (216 atoms): 174 s on one H100.", "DD-r²SCAN in our DFT code: both charges' relaxations, the points of both curves, and the searches for lower electronic states (216 atoms): 298 s on one H100.", "DD-r²SCAN relaxation of the perfect supercell, and band edges in the primitive cell, in our DFT code (216 atoms): 17 s on one H100.", "HISS in our DFT code: both charges' relaxations, the points of both curves, and the searches for lower electronic states (216 atoms): 258 s on one H100.", "HISS relaxation of the perfect supercell, and band edges in the primitive cell, in our DFT code (216 atoms): 24 s on one H100.", "r²SCAN in our DFT code: both charges' relaxations, the points of both curves, and the searches for lower electronic states (216 atoms): 1,648 s on 32 vCPUs (Intel Xeon 6975P-C).", "r²SCAN relaxation of the perfect supercell, and band edges in the primitive cell, in our DFT code (216 atoms): 34 s on 32 vCPUs (AMD EPYC)."]}